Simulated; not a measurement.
{"formula": "CsSrCl3", "space_group": "Pm-3m", "property": "Seebeck coefficient against doping and temperature", "of": {"carriers": "holes"}, "method": {"name": "Boltzmann equation at a constant relaxation time, on HSE06's bands with spin–orbit coupling, as our own script fitted them to its levels and r²SCAN's", "program": "The DFT code and BoltzTraP2 26.3.1", "known_error": "In our only tests with gaps over 1 eV in r²SCAN, on three oxides and TiCoSb, whose gaps reach 2.2 eV, it fell short of all 14 measured coefficients, typically by a third."}, "notes": ["BoltzTraP2 interpolated the bands from 65 k-points that symmetry leaves distinct, and misses further points near the edges by about 2 meV.", "Each mass is that of one parabolic band with as many holes and the same conductivity or Seebeck coefficient.", "While one sign of carrier conducts, the coefficient depends on how the relaxation time changes with energy, and not on its length. The second set of values has scattering in proportion to the density of states, which in doped crystals missed measurements by more, nearly always falling short, and sometimes had the wrong sign.", "Doping only moves the Fermi level in the static crystal's bands, which is crude at 10²¹ per cm³. Phonon drag and polarons are left out, and whether the crystal can be so doped or so heated isn't calculated.", "The remaining notes are on the crystal's structure and ground state.", "The gap of a halide in r²SCAN+rVV10 is typically 25 to 35% too narrow, by our tests."], "caution": "Some of these results are doubtful; see the notes after them.", "structure": {"cell": {"a": 5.624}, "sites": [["Cs", "1a", 0, 0, 0], ["Sr", "1b", 0.5, 0.5, 0.5], ["Cl", "3c", 0, 0.5, 0.5]], "relaxed_in": "r²SCAN+rVV10", "starting_structure": "a calculated one from the Materials Cloud three-dimensional crystals database, as copied in the data set Massive Atomic Diversity"}, "values": {"net_doping_per_cm3": [1e+18, 1e+19, 1e+20, 1e+21], "seebeck_coefficient_microvolt_per_K": {"300 K": [744, 546, 348, 157], "600 K": [811, 612, 414, 217], "900 K": [845, 647, 448, 251]}, "seebeck_coefficient_with_scattering_by_density_of_states_microvolt_per_K": {"300 K": [696, 498, 305, 137], "600 K": [779, 580, 382, 188], "900 K": [814, 616, 417, 220]}, "conductivity_over_relaxation_time_1e18_per_ohm_m_s": {"300 K": [0.0099, 0.099, 0.99, 9.6], "600 K": [0.0089, 0.089, 0.89, 8.6], "900 K": [0.0076, 0.076, 0.76, 7.4]}, "fermi_level_below_the_valence_band_top_eV": {"300 K": [-0.16, -0.1, -0.04, 0.04], "600 K": [-0.37, -0.25, -0.13, 0.0], "900 K": [-0.6, -0.42, -0.24, -0.06]}, "conductivity_mass_in_electron_masses": {"300 K": [2.8, 2.8, 2.9, 2.9], "600 K": [3.2, 3.2, 3.2, 3.3], "900 K": [3.7, 3.7, 3.7, 3.8]}, "seebeck_mass_in_electron_masses": {"300 K": [7.0, 7.0, 6.9, 6.5], "600 K": [5.8, 5.8, 5.8, 5.6], "900 K": [5.1, 5.1, 5.1, 4.9]}, "highest_power_factor_over_relaxation_time_1e10_W_per_m_K2_s": {"300 K": 24, "600 K": 41, "900 K": 46}, "doping_at_that_power_factor_per_cm3": {"300 K": 9e+20, "600 K": 1e+21, "900 K": 1e+21}, "seebeck_coefficient_at_that_power_factor_microvolt_per_K": {"300 K": 163, "600 K": 217, "900 K": 251}, "gap_of_these_bands_eV": 6.39}, "ground_state": {"method": "r²SCAN+rVV10", "program": "dft", "energy_above_hull_meV_per_atom": 36, "magnetic_order": "none"}, "notes_on_the_results": {"notes": ["The bands are r²SCAN's, corrected by a fit to HSE06's own levels at 54 k-points. Near the edges the fit misses a point that is left out of it by about 1 meV, on average.", "The bands have a gap of 6.39 eV, against a gap of 5.81 eV in r²SCAN with spin–orbit coupling.", "Within 0.3 eV of their top, the valence bands have maxima at R (one valley, shared by 2 bands), at R (one valley, 0.07 eV lower), at Γ (one valley, shared by 2 bands, 0.15 eV lower) and at X (3 valleys, 0.27 eV lower). Valleys with a barrier of under 15 meV between them count as one.", "The highest power factor is sought among the dopings of 10¹⁷ to 10²¹ per cm³ that give the coefficient the carriers' own sign, and leave the Fermi level within 0.5 eV of the gap. At 600 and 900 K it is still rising at one of those limits.", "The remaining notes are on the crystal's structure and ground state.", "Another structure of this formula, one from the Materials Project in space group Pnma, lies 17 meV per atom below the crystal."]}, "run_times": {"this_property": ["r²SCAN single point, 2 runs (5 atoms): 6 s (54 k-points) and 7 s (256 k-points) on 4 vCPUs (AMD EPYC).", "r²SCAN single point with band energies, 2 runs (5 atoms, 54 k-points): 6 s (bands at 10 k-points) and 9 s (bands at 36 k-points) on 4 vCPUs (AMD EPYC).", "r²SCAN+SOC single point with band energies, 4 runs (5 atoms, 54 k-points): from 10 s (bands at 4 k-points) to 18 s (bands at 19 k-points) on 4 vCPUs (Intel Xeon), summing to 52 s.", "r²SCAN+SOC single point with band energies (5 atoms, 54 k-points, bands at 78 k-points): 9 s on 16 vCPUs (AMD EPYC).", "Gaussian-process model of a hybrid's correction to the bands, 3 runs: 1 to 2 s each on 4 vCPUs (AMD EPYC), summing to 4 s.", "HSE06+SOC single point with band energies, 2 runs (5 atoms, 32 k-points, light settings): 63 s (bands at 28 k-points) and 80 s (bands at 20 k-points) on 16 vCPUs.", "BoltzTraP2, band interpolation and Boltzmann transport (5 atoms, 13 bands, 65 irreducible k-points): 6 s on 4 vCPUs (AMD EPYC).", "BoltzTraP2, band interpolation and search for valleys (5 atoms, 13 bands, 65 irreducible k-points): 2 s on 4 vCPUs (AMD EPYC).", "Together these used 47 vCPU-minutes."]}}